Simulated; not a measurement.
{"formula": "C7H9Cl4Hg2NO", "space_group": "P-1", "property": "Bader charges", "method": {"name": "r²SCAN+rVV10, with Bader's analysis of the density", "program": "our DFT code", "known_error": "In our tests on over 100 crystals, our DFT code's and VASP's mean charges of an element differed by 0.01 e in the median, and by about 0.3 e at most, in perchlorates, where our DFT code's match a calculation with all the electrons."}, "notes": ["Sites are numbered by element in the order of the structure's list, and are given only where an element's atoms differ by 0.05 e or more.", "A Bader charge is not an oxidation state: in a salt it's usually smaller, and in an alloy it also counts how the atoms share the space.", "Our own script averages the atoms' charges, and gives any maximum of the density on a bond between two like atoms of a non-metal or metalloid to those atoms.", "The values leave out spin–orbit coupling.", "The remaining notes are on the crystal's structure and ground state.", "The gap in r²SCAN+rVV10 is typically 20 to 30% too narrow, by our tests."], "values": {"mean_charges_e": {"N": -1.29, "H": 0.13, "Hg": 0.94, "C": 0.22, "O": -1.16, "Cl": -0.53}, "charges_of_unlike_sites_e": {"H1": 0.05, "H2": 0.05, "H3": 0.11, "H4": 0.12, "H5": 0.11, "H6": 0.08, "H7": 0.04, "H8": 0.03, "H9": 0.6, "C1": 0.01, "C2": 0.5, "C3": -0.01, "C4": -0.02, "C5": 0.51, "C6": 0.01, "C7": 0.51, "Cl1": -0.51, "Cl2": -0.6, "Cl3": -0.49, "Cl4": -0.53}, "mean_basin_volumes_Å3": {"N": 13.0, "H": 5.7, "Hg": 21.5, "C": 9.8, "O": 15.8, "Cl": 30.3}}, "structure": {"cell": {"a": 7.367, "b": 9.484, "c": 9.542, "alpha": 77.06, "beta": 78.83, "gamma": 87.79}, "sites": [["N", "2i", 0.2197, 0.1885, 0.0246], ["H", "2i", 0.0562, -0.0098, 0.3533], ["H", "2i", 0.0622, 0.1815, 0.2965], ["H", "2i", 0.1721, 0.8368, 0.1847], ["H", "2i", 0.2529, 0.8167, 0.9243], ["H", "2i", 0.2873, 0.2806, 0.8039], ["H", "2i", 0.3044, 0.0455, 0.7283], ["H", "2i", 0.279, 0.0979, 0.4628], ["H", "2i", 0.3885, 0.9812, 0.35], ["H", "2i", 0.5165, 0.7516, 0.6744], ["Hg", "2i", 0.2312, 0.5158, 0.5508], ["Hg", "2i", 0.2564, 0.3931, 0.0773], ["C", "2i", 0.1411, 0.0826, 0.2877], ["C", "2i", 0.1855, 0.0679, 0.1322], ["C", "2i", 0.1982, 0.9327, 0.0971], ["C", "2i", 0.2423, 0.9218, 0.9521], ["C", "2i", 0.2617, 0.1793, 0.8836], ["C", "2i", 0.2723, 0.0479, 0.8433], ["C", "2i", 0.3167, 0.0844, 0.3501], ["O", "2i", 0.4331, 0.2001, 0.2617], ["Cl", "2i", 0.0487, 0.307, 0.5583], ["Cl", "2i", 0.1394, 0.5649, 0.8192], ["Cl", "2i", 0.3667, 0.5805, 0.1622], ["Cl", "2i", 0.465, 0.7026, 0.4661]], "relaxed_in": "r²SCAN+rVV10", "starting_structure": "a measured one from the Crystallography Open Database"}, "ground_state": {"method": "r²SCAN+rVV10", "program": "our DFT code", "energy_above_hull_meV_per_atom": 179, "magnetic_order": "none"}, "run_times": {"this_property": ["Our DFT code, r²SCAN+rVV10 single point with Bader charges (48 atoms, 72 k-points): 42 s on 16 vCPUs (AMD EPYC)."]}}